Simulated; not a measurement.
{"material": "ZrH on ZnO(0001)", "family": "contacts to zinc oxide and gallium oxide", "design": {"semiconductor": "ZnO", "face": "(0001)", "contact": "ZrH"}, "name": "ZrH on ZnO(0001)", "semiconductor": "ZnO", "semiconductor_face": "(0001)", "contact": "ZrH", "contact_structure": "relaxed from COD 1540981", "contact_space_group": "P4_2/mmc", "spin": "none, so any magnetic order is left out", "terminating_element": null, "segregated_element": null, "method": "Periodic cells of alternating semiconductor and contact, each with two interfaces and its own orientation of the contact, which takes the strain. The learned potential PET-MAD chose each cell's endings and arrangement. Our DFT code then relaxed all but the semiconductor's middle in r²SCAN (PAW, 480 eV). A barrier joins r²SCAN's Fermi level to the bulk's HSE06 band edges through the electrostatic potential in that middle, with spin–orbit coupling in the valence edge. It is the named face's, and the interface energy is the mean of that face's and the opposite one's. The interface energy is against the bulk semiconductor and the strained contact, whose strain energy is the learned potential's, at the chemical potentials given, which are in the middle of any range that is left free, and against the pure element for any added atoms. That with no reservoir has each cell at the potentials that favour it least, of those that the two crystals allow. A relaxation has settled once its forces are under 0.12 eV/Å and the next step promises under 0.03 eV, or once they are under 0.35 eV/Å and two steps have gained under 0.03 eV.", "check_against_measurements": {"summary": "This method failed its comparison with measurements on such contacts. Against published electron barriers of 28 contacts on ZnO and β-Ga₂O₃, it was 0.57 eV off (root mean square), and 0.28 eV too low on average. The difference between two contacts was 0.75 eV off, which is worse than the 0.25 eV of predicting none, as it makes barriers vary with the metal far more than measured ones do. Compounds and interface energies are unchecked. That comparison came before the search was made to favour stoichiometric faces, and a rerun of most of its cases was still worse than predicting none. The calculated gaps of ZnO and β-Ga₂O₃ are only 2.50 and 4.19 eV, against a measured 3.35 (as quoted in Allen's thesis, University of Canterbury, 2008) and 4.88 (as quoted by Mock et al., Physical Review B 96, 245205, 2017), so hole barriers are probably too low. So these values are this method's, and aren't known to be a real contact's.", "properties": {}}, "notes": ["on this polar face the barrier is rough, as the potential's slope in the semiconductor's middle is followed in a straight line to the face", "every interface is clean and at 0 K; the search lets the outer 3 to 4 Å of each crystal mix, which for a reactive metal can take up most or all of the contact, as that may be only 11 Å thick", "the search is short and can miss the lowest arrangement, and the barriers have no image lowering or band bending", "the k-mesh is shifted to leave out the zone's centre, so states at a band's very edge aren't sampled; a negative barrier means that the Fermi level lies in the band, and its size is rough", "VASP supplied the band edges' small steps from the k-mesh to the true extrema, and the spin–orbit shift", "in choosing the cells, any more or less O than a stoichiometric face has was priced at whichever end of the semiconductor's range of chemical potentials favours it least", "the search could add or remove outer atoms, so the element that meets the contact needn't be the one that usually ends this face"], "caution": "Some of these results are doubtful; see the notes after them.", "electron_barrier_eV": 0.06, "hole_barrier_eV": 2.43, "hse06_band_gap_eV": 2.5, "interface_energy_J_per_m2": -4.07, "interface_energy_with_no_reservoir_J_per_m2": -2.05, "values_are": "means over the cells", "cells_without_a_result": 0, "barrier_standard_error_eV": 0.27, "barrier_standard_error_is": "from the 0.27 eV by which such a contact's cells usually scatter", "chemical_potentials_against_the_elements_eV": {"Zn": -1.64, "O": -1.64, "Zr": -0.49, "H": -0.49}, "cells": [{"contact_face": "(101)", "contact_strains_percent": [-0.3, -5.5], "area_angstrom2": 36.3, "formula": "H16O37Zn32Zr18", "electron_barrier_eV": 0.06, "hole_barrier_eV": 2.43, "interface_energy_J_per_m2": -4.07, "rough_electron_barrier_at_the_opposite_face_eV": -0.47, "depth_of_the_deepest_atom_whose_bonding_differs_from_the_bulks_angstrom": 5.4, "k_mesh": [6, 6, 1], "largest_force_eV_per_angstrom": 0.088, "relaxation_settled": true, "thickest_mixed_layer_angstrom": 2.6, "contact_atoms": 34, "contact_atoms_over_3.6_angstrom_from_the_semiconductors": 10, "structure_from_the_learned_potential": {"lattice_angstrom": [[6.478, 0.0, 0.0], [-3.239, 5.61, 0.0], [-1.604, 0.594, 34.422]], "species": ["H", "H", "H", "O", "Zr", "Zr", "Zr", "Zr", "H", "H", "O", "O", "O", "O", "Zn", "Zn", "Zn", "Zn", "O", "O", "O", "O", "Zn", "Zn", "Zn", "Zn", "O", "O", "O", "O", "Zn", "Zn", "Zn", "Zn", "O", "O", "O", "O", "Zn", "Zn", "Zn", "Zn", "O", "O", "O", "O", "Zn", "Zn", "Zn", "Zn", "O", "O", "O", "O", "Zn", "Zn", "Zn", "Zn", "O", "O", "O", "O", "Zn", "Zn", "Zn", "Zn", "Zn", "Zn", "Zn", "Zn", "Zr", "Zr", "O", "O", "O", "O", "Zr", "O", "O", "O", "O", "Zr", "Zr", "Zr", "H", "H", "H", "H", "H", "Zr", "Zr", "Zr", "Zr", "H", "H", "H", "H", "Zr", "Zr", "Zr", "Zr", "H", "H"], "cartesian_positions_angstrom": [[1.617, 2.785, -15.064], [0.014, 3.708, -13.78], [3.231, 3.719, -13.769], [4.836, 0.872, -13.692], [4.851, 2.821, -12.964], [-3.168, 5.596, -12.945], [-0.071, 5.585, -12.916], [1.64, 2.778, -12.9], [0.008, 1.89, -12.358], [-1.635, 4.622, -12.295], [0.04, 5.619, -10.807], [1.634, 2.822, -10.788], [4.849, 2.776, -10.774], [3.205, 5.611, -10.784], [3.237, 1.87, -10.118], [-1.626, 4.668, -10.138], [0.001, 1.867, -10.111], [1.625, 4.672, -10.085], [3.236, 1.868, -8.181], [-1.617, 4.678, -8.197], [0.006, 1.871, -8.17], [1.619, 4.674, -8.156], [4.857, 2.806, -7.512], [-3.232, 5.61, -7.501], [3.233, 0.0, -7.5], [1.622, 2.8, -7.492], [0.001, 0.002, -5.551], [4.857, 2.808, -5.559], [-0.002, 5.612, -5.551], [1.619, 2.806, -5.544], [1.619, 4.677, -4.89], [3.24, 1.871, -4.889], [-1.62, 4.674, -4.888], [-0.003, 1.871, -4.89], [1.619, 4.675, -2.929], [3.239, 1.87, -2.929], [-1.619, 4.675, -2.929], [0.0, 1.87, -2.929], [0.0, 0.0, -2.296], [4.858, 2.805, -2.296], [0.0, 5.61, -2.296], [1.619, 2.805, -2.296], [0.0, 0.0, -0.316], [4.858, 2.805, -0.316], [0.0, 5.61, -0.316], [1.619, 2.805, -0.316], [1.619, 4.675, 0.316], [3.239, 1.87, 0.316], [-1.619, 4.675, 0.316], [0.0, 1.87, 0.316], [1.619, 4.675, 2.296], [3.239, 1.87, 2.296], [-1.619, 4.675, 2.296], [0.0, 1.87, 2.296], [0.0, 0.0, 2.929], [4.858, 2.805, 2.929], [0.0, 5.61, 2.929], [1.619, 2.805, 2.929], [0.009, -0.04, 4.944], [4.838, 2.844, 4.899], [-0.035, 5.648, 4.926], [1.661, 2.777, 4.932], [1.581, 4.654, 5.505], [3.289, 1.87, 5.731], [-1.589, 4.698, 5.741], [-0.004, 1.875, 5.468], [6.012, 0.25, 7.488], [1.371, 1.992, 7.69], [-1.207, 2.787, 7.512], [0.66, 4.552, 7.773], [3.433, 1.658, 9.602], [-2.053, 4.815, 9.612], [0.1, 5.164, 9.63], [-1.289, 2.773, 9.717], [1.374, 1.242, 10.293], [2.762, 3.635, 10.251], [0.57, 3.296, 10.735], [-1.517, 4.532, 11.697], [3.502, 1.571, 11.786], [1.381, 4.597, 12.14], [-0.141, 1.935, 12.15], [3.227, 3.614, 12.526], [1.597, 0.859, 12.557], [4.927, 0.786, 13.06], [-3.076, 5.343, 13.617], [1.959, 2.533, 13.673], [4.566, 2.729, 13.807], [1.669, 0.618, 14.801], [4.834, 0.672, 15.049], [1.67, 2.495, 15.677], [4.802, 2.559, 15.774], [-0.025, 5.388, 15.824], [3.263, 5.378, 15.734], [1.644, 4.397, 16.485], [-1.648, 4.436, 16.525], [1.645, 2.414, 17.755], [4.835, 2.422, 17.821], [1.666, 4.302, 18.528], [-1.645, 4.319, 18.554], [3.228, 1.49, 18.604], [0.009, 1.5, 18.538], [4.936, 0.534, 19.324], [1.54, 0.54, 19.341]]}, "structure_relaxed_in_r2scan": {"lattice_angstrom": [[6.478, 0.0, 0.0], [-3.239, 5.61, 0.0], [-1.536, 0.563, 34.381]], "species": ["H", "H", "H", "O", "Zr", "Zr", "Zr", "Zr", "H", "H", "O", "O", "O", "O", "Zn", "Zn", "Zn", "Zn", "O", "O", "O", "O", "Zn", "Zn", "Zn", "Zn", "O", "O", "O", "O", "Zn", "Zn", "Zn", "Zn", "O", "O", "O", "O", "Zn", "Zn", "Zn", "Zn", "O", "O", "O", "O", "Zn", "Zn", "Zn", "Zn", "O", "O", "O", "O", "Zn", "Zn", "Zn", "Zn", "O", "O", "O", "O", "Zn", "Zn", "Zn", "Zn", "Zn", "Zn", "Zn", "Zn", "Zr", "Zr", "O", "O", "O", "O", "Zr", "O", "O", "O", "O", "Zr", "Zr", "Zr", "H", "H", "H", "H", "H", "Zr", "Zr", "Zr", "Zr", "H", "H", "H", "H", "Zr", "Zr", "Zr", "Zr", "H", "H"], "cartesian_positions_angstrom": [[1.616, 2.84, -15.064], [-0.028, 3.743, -13.843], [3.257, 3.694, -13.776], [4.795, 0.954, -13.614], [4.888, 2.846, -12.887], [-3.202, 5.566, -13.029], [-0.027, 5.528, -12.873], [1.615, 2.821, -12.926], [0.05, 1.838, -12.344], [-1.683, 4.676, -12.243], [0.027, 5.621, -10.777], [1.64, 2.806, -10.766], [4.864, 2.779, -10.724], [3.198, 5.627, -10.779], [3.239, 1.879, -10.117], [-1.658, 4.684, -10.143], [0.022, 1.862, -10.106], [1.64, 4.663, -10.12], [3.238, 1.866, -8.162], [-1.622, 4.678, -8.179], [0.007, 1.87, -8.146], [1.616, 4.671, -8.163], [4.86, 2.808, -7.516], [-3.24, 5.606, -7.506], [3.236, -0.005, -7.51], [1.624, 2.804, -7.498], [-0.002, -0.001, -5.544], [4.857, 2.806, -5.55], [-0.002, 5.609, -5.547], [1.62, 2.805, -5.538], [1.616, 4.676, -4.896], [3.24, 1.869, -4.897], [-1.621, 4.674, -4.896], [-0.003, 1.871, -4.898], [1.619, 4.675, -2.929], [3.239, 1.87, -2.929], [-1.619, 4.675, -2.929], [0.0, 1.87, -2.929], [0.0, 0.0, -2.296], [4.858, 2.805, -2.296], [0.0, 5.61, -2.296], [1.619, 2.805, -2.296], [0.0, 0.0, -0.316], [4.858, 2.805, -0.316], [0.0, 5.61, -0.316], [1.619, 2.805, -0.316], [1.619, 4.675, 0.316], [3.239, 1.87, 0.316], [-1.619, 4.675, 0.316], [0.0, 1.87, 0.316], [1.619, 4.675, 2.296], [3.239, 1.87, 2.296], [-1.619, 4.675, 2.296], [0.0, 1.87, 2.296], [0.0, 0.0, 2.929], [4.858, 2.805, 2.929], [0.0, 5.61, 2.929], [1.619, 2.805, 2.929], [-0.0, -0.026, 4.924], [4.805, 2.836, 4.858], [-0.052, 5.624, 4.929], [1.674, 2.775, 4.919], [1.568, 4.657, 5.444], [3.334, 1.838, 5.811], [-1.626, 4.688, 5.802], [-0.025, 1.908, 5.393], [6.017, 0.406, 7.449], [1.433, 1.942, 7.654], [-1.017, 2.95, 7.497], [1.035, 4.431, 7.925], [3.44, 1.637, 9.509], [-2.079, 4.83, 9.502], [0.105, 5.15, 9.577], [-1.285, 2.782, 9.565], [1.434, 1.244, 10.276], [2.772, 3.608, 10.132], [0.575, 3.259, 10.663], [-1.638, 4.544, 11.597], [3.485, 1.588, 11.787], [1.402, 4.584, 12.069], [-0.19, 1.823, 12.007], [3.219, 3.575, 12.566], [1.579, 0.844, 12.501], [4.902, 0.756, 13.04], [-3.096, 5.371, 13.557], [1.744, 2.57, 13.542], [4.741, 2.717, 13.71], [1.727, 0.623, 14.789], [4.871, 0.673, 15.031], [1.727, 2.518, 15.566], [4.821, 2.578, 15.676], [0.034, 5.382, 15.848], [3.309, 5.404, 15.657], [1.712, 4.381, 16.438], [-1.604, 4.414, 16.473], [1.705, 2.47, 17.665], [4.873, 2.489, 17.751], [1.747, 4.316, 18.487], [-1.628, 4.362, 18.527], [3.272, 1.544, 18.579], [0.061, 1.55, 18.417], [4.951, 0.589, 19.262], [1.616, 0.609, 19.308]]}}], "notes_on_the_results": {"notes": ["in cell 1 one or more of the contact's atoms have at least four O neighbours, as in their oxide, which the mixed layer's thickness can miss; the barrier is that of this reacted interface", "in cell 1 the two interfaces together hold much more O than the semiconductor's formula gives, as the search could add and remove atoms; a real contact with less O to draw on could have another barrier", "at electron barriers under 0.37 eV the Fermi level is inside r²SCAN's own conduction band, whose electrons may hold the barrier up", "in its cell the two crystals have mixed, so the interface isn't abrupt: the barrier there is that of the mixed layer found, and not of the contact's own crystal and face, and the interface energy includes the heat of that reaction, as far as this thin cell and short search let it go", "the search could add or remove atoms at the chemical potentials given, as if from a reservoir, and the interface energy includes what that gained; had the two crystals been their only source, with pure elements left over, the same cells would give −2.05 J/m², or less if those elements reacted in turn"]}, "run_times": ["structure search with the learned potential PET-MAD (103 atoms): 403 s on 16 vCPUs (AMD EPYC).", "r²SCAN relaxation in our DFT code (103 atoms): 86 s on 16 vCPUs (AMD EPYC).", "r²SCAN single point in our DFT code (103 atoms): 299 s on 16 vCPUs (AMD EPYC)."]}